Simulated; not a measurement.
{"formula": "Cs4UCl7", "space_group": "C2/m", "property": "relaxed structure and formation energy", "method": {"name": "r²SCAN+U (U = 1 eV on uranium)", "program": "dft", "known_error": "On oxides and halides of Ce and uranium in our tests, it missed measured formation enthalpies by 0.04 eV per atom on average."}, "notes": ["A learned potential took the relaxation's first steps, and DFT finished it. No distortion of lower symmetry was looked for, except any that an order of spins or orbitals brings, so the crystal may be unstable against one.", "The values with spin–orbit coupling rest on a further run, with no atom moved and the spins started along c. All the others leave it out.", "The hull is built from a list of measured and predicted phases of these elements, in the same method. Most of those were relaxed by a learned potential and then loosely by DFT, which in a few left the potential's cell as it was.", "The energies of the metals with a U, and of O₂, F₂ and Cl₂, each have a shift that is fitted to measured formation enthalpies.", "A label such as Cs1 counts that element's sites, in the structure's order.", "The formation energy is relative to bcc Cs, uranium's fitted energy and Cl₂'s fitted energy.", "Our list of phases has no other structure of this formula, so none was compared.", "The moments on uranium are the spins alone, without the orbital moment, which opposes the spin and is usually as large or larger. The real moments on uranium, and their order, may be quite different, or they may vanish.", "Uranium has no stable isotope, so this crystal is radioactive.", "The formation energy isn't corrected for spin–orbit coupling.", "In our tests on UO₂, CeO₂ and CeF₃, the gap in r²SCAN+U was about 1 to 3 eV too narrow (against the measured gaps in Chen and Kaltsoyannis, J. Phys. Chem. C 126, 11426, 2022; Lukens et al., Chemical Science, 2023; and Itoh et al., Journal of Luminescence, 2009).", "With spin–orbit coupling a gap in r²SCAN+U is usually too narrow, so it needn't be nearer the real one than the gap without.", "r²SCAN+U can choose the wrong magnetic order, or give one to a crystal that really has none."], "caution": "Some of these results are doubtful; see the notes after them.", "structure": {"cell": {"a": 17.446, "b": 5.659, "c": 11.872, "beta": 124.69}, "sites": [["Cs", "4i", 0.2659, 0, 0.6518], ["Cs", "4i", 0.4232, 0, 0.2373], ["U", "2a", 0, 0, 0], ["Cl", "2b", 0, 0.5, 0], ["Cl", "4i", 0.0773, 0, 0.2744], ["Cl", "4i", 0.17, 0, 0.0373], ["Cl", "4i", 0.3625, 0, 0.4607]], "relaxed_in": "r²SCAN+U (U = 1 eV on uranium)", "before_relaxation": {"source": "a calculated one from the Alexandria database", "space_group": "C2/m", "cell": {"a": 17.606, "b": 5.646, "c": 12.163, "beta": 124.06}, "sites": [["Cs", "4i", 0.2682, 0, 0.6542], ["Cs", "4i", 0.4244, 0, 0.2424], ["U", "2a", 0, 0, 0], ["Cl", "2b", 0, 0.5, 0], ["Cl", "4i", 0.0714, 0, 0.2646], ["Cl", "4i", 0.169, 0, 0.0413], ["Cl", "4i", 0.3623, 0, 0.4615]]}}, "values": {"formation_energy_eV_per_atom": -2.252, "energy_above_hull_meV_per_atom": 52, "band_gap_eV": 2.17, "gap_is_direct": true, "least_direct_gap_eV": 2.17, "density_g_per_cm3": 3.51, "volume_Å3_per_atom": 40.16, "magnetic_order": "ferromagnetic", "kind_of_order_is_decided_in_this_method": false, "net_moment_μB_per_formula_unit": 3.0, "band_gap_with_spin_orbit_eV": 1.89, "dimensions_of_bonding": 3, "is_polar": false, "nearest_neighbours_Å": {"U–Cl": 2.73, "Cs–Cl": 3.37}, "neighbours": {"Cs1": "9 Cl at 3.38 to 4.26 Å", "Cs2": "8 Cl at 3.37 to 3.90 Å", "U": "6 Cl (2 at 2.73, 2 at 2.74 and 2 at 2.83 Å) [UCl₆ octahedron, angles 87 to 93°]", "Cl1": "2 U at 2.83 Å (180° apart) and 4 Cs (2 at 3.75 and 2 at 3.81 Å)", "Cl2": "1 U at 2.73 Å and 5 Cs (2 at 3.68, 2 at 3.75 and 1 at 3.76 Å)", "Cl3": "1 U at 2.74 Å and 5 Cs (1 at 3.64, 2 at 3.90 and 2 at 4.26 Å)", "Cl4": "5 Cs at 3.37 to 3.51 Å"}, "lowest_mixture_of_other_formulas": [{"formula": "Cs3UCl6", "space_group": "C2/c", "share_of_atoms": 0.833, "formation_energy_eV_per_atom": -2.317, "structure_is_by_analogy": true}, {"formula": "CsCl", "space_group": "Pm-3m", "share_of_atoms": 0.167, "formation_energy_eV_per_atom": -2.236, "structure_is_from": "the Materials Project"}], "energy_above_that_mixture_meV_per_atom": 52}, "notes_on_the_results": {"notes": ["The lowest orders that were compared lie within 1 meV per magnetic atom of each other, so in this method the crystal would order only below about 10 K, if at all, unless other pairs of spins couple more strongly.", "Through its 6 Cl, U shares corners with 2 U (U–Cl–U 180°). That count leaves out Cs.", "The magnetic order is undecided, since the lowest states are too close to rank with confidence.", "Occupations of the f shells' natural orbitals, out of 1 for each spin, with U = 1 eV on uranium: U, majority 1.00, 0.99 × 2, 0.05 × 2, 0.04, 0.00 and minority 0.04 × 2, 0.03, 0.02, 0.01 × 2, 0.00. These 5f orbitals are found without spin–orbit coupling, which would mix them, so the real states are combinations of them.", "The electrons with a U may settle in several states, and this is the lowest that a search found in this cell.", "The band gap is direct, at Γ. Both edges of the gap belong to the majority spin. The valence bands are as high at the zone-boundary point k = (1, 0, 0), to within 0.01 eV. Here k is in the reciprocal axes of the conventional cell."]}, "run_times": {"relaxation_and_ground_state": ["The learned potential PET-OMat, first guess at the structure, which DFT may not use (12 atoms): 7 s on 4 vCPUs (AMD EPYC).", "r²SCAN+U single point, 9 runs (12 atoms): from 22 s (24 k-points, light settings) to 3.1 min (24 k-points, spin-polarised) on 4 vCPUs (Intel Xeon), summing to 8.6 min.", "r²SCAN+U single point, 4 runs (24 atoms, spin-polarised, light settings): from 21 s (10 k-points) to 29 s (12 k-points) on 16 vCPUs (Intel Xeon), summing to 1.7 min.", "r²SCAN+U search for the lowest filling of the orbitals, 2 runs (12 atoms, 9 k-points, spin-polarised, light settings): 47 to 87 s each on 4 vCPUs (Intel Xeon).", "r²SCAN+U relaxation, 5 runs (spin-polarised): from 78 s (12 atoms, 108 k-points, 2 steps) to 5.2 min (24 atoms, 60 k-points, 2 steps) on 16 vCPUs, summing to 15 min.", "r²SCAN+U single point with band energies, 3 runs (12 atoms, spin-polarised): from 15 s (24 k-points, bands at 13 k-points) to 74 s (120 k-points, bands at 64 k-points) on 16 vCPUs (Intel Xeon), summing to 2.1 min.", "r²SCAN+U+SOC single point with band energies, 2 runs (12 atoms, 24 k-points): 1.8 min (bands at 13 k-points) and 9.5 min (with a search for the band edges over many further k-points) on 16 vCPUs (Intel Xeon).", "Together these used 8.8 vCPU-hours."]}}